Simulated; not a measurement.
{"formula": "CsFeI4", "space_group": "P2_1/c", "property": "relaxed structure and formation energy", "method": {"name": "r²SCAN+U+rVV10 (U = 2.5 eV on Fe)", "program": "our DFT code", "known_error": "On oxides and halides with a U in our tests, it missed measured formation enthalpies by 0.03 eV per atom and volumes by 2% on average. Its competing phases and elements may have used any of our builds. Put on one zero, their energies agreed within 0.13 meV per atom in nine of ten, but about one magnetic run in fifty ended in another state."}, "notes": ["The values with spin–orbit coupling rest on a further run, with no atom moved and the spins started along c. All the others leave it out. In our tests on six compounds, our DFT code and VASP differed by 0.01 eV per atom on average in the coupling's effect on the formation energy.", "The hull is built from a list of measured and predicted phases of these elements, in the same method. Most of those were relaxed by a learned potential and then loosely by DFT, which in a few left the potential's cell as it was.", "The energies of the metals with a U, and of O₂, F₂ and Cl₂, each have a shift that is fitted to measured formation enthalpies.", "A label such as I1 counts that element's sites, in the structure's order.", "The formation energy is relative to bcc Cs, Fe's fitted energy and solid I₂.", "Its gap is called direct or indirect in the zone of the magnetic cell, which is twice as large as the crystal's primitive cell and folds its bands.", "In our tests on five chlorides and bromides, the gap in r²SCAN with a U was up to 1.5 eV too narrow.", "With spin–orbit coupling a gap in r²SCAN+U+rVV10 is usually too narrow, so it needn't be nearer the real one than the gap without.", "r²SCAN+U+rVV10 can choose the wrong magnetic order, or give one to a crystal that really has none."], "caution": "Some of these results are doubtful; see the notes after them.", "structure": {"cell": {"a": 7.199, "b": 18.266, "c": 8.231, "beta": 107.06}, "sites": [["Cs", "4e", 0.1835, 0.1333, 0.2973], ["Fe", "4e", 0.1887, 0.6271, 0.795], ["I", "4e", 0.1795, 0.1521, 0.7979], ["I", "4e", 0.274, 0.5526, 0.0719], ["I", "4e", 0.2748, 0.5518, 0.5662], ["I", "4e", 0.3651, 0.7494, 0.8477]], "relaxed_in": "r²SCAN+U+rVV10 (U = 2.5 eV on Fe)", "before_relaxation": {"source": "a measured one from the Crystallography Open Database", "space_group": "P2_1/c", "cell": {"a": 7.237, "b": 18.269, "c": 8.266, "beta": 106.96}, "sites": [["Cs", "4e", 0.1817, 0.1348, 0.2961], ["Fe", "4e", 0.1908, 0.6273, 0.7971], ["I", "4e", 0.1747, 0.1499, 0.7975], ["I", "4e", 0.2733, 0.5547, 0.0694], ["I", "4e", 0.2777, 0.5537, 0.5701], ["I", "4e", 0.3656, 0.748, 0.8457]]}}, "values": {"formation_energy_eV_per_atom": -0.819, "energy_above_hull_meV_per_atom": 24, "band_gap_eV": 1.44, "gap_is_direct": false, "least_direct_gap_eV": 1.47, "density_g_per_cm3": 4.47, "volume_Å3_per_atom": 43.12, "magnetic_order": "antiferromagnetic", "kind_of_order_is_decided_in_this_method": true, "net_moment_μB_per_formula_unit": 0.0, "formation_energy_with_spin_orbit_eV_per_atom": -0.809, "band_gap_with_spin_orbit_eV": 1.34, "dimensions_of_bonding": 3, "is_polar": false, "nearest_neighbours_Å": {"Fe–I": 2.54, "Cs–I": 3.92}, "neighbours": {"Cs": "11 I at 3.92 to 4.34 Å", "Fe": "4 I at 2.54 to 2.58 Å [FeI₄ tetrahedron]", "I1": "1 Fe at 2.58 Å and 3 Cs (1 at 3.92, 1 at 4.12 and 1 at 4.14 Å)", "I2": "1 Fe at 2.57 Å and 3 Cs (1 at 4.01, 1 at 4.02 and 1 at 4.03 Å)", "I3": "1 Fe at 2.55 Å and 2 Cs at 4.03 Å", "I4": "1 Fe at 2.54 Å and 3 Cs (1 at 4.25 and 2 at 4.34 Å)"}, "lowest_mixture_of_other_formulas": [{"formula": "CsFeI3", "space_group": "P6_3/mmc", "share_of_atoms": 0.417, "formation_energy_eV_per_atom": -1.002, "structure_is_by_analogy": true}, {"formula": "CsI3", "space_group": "Pnma", "share_of_atoms": 0.333, "formation_energy_eV_per_atom": -0.954, "structure_is_from": "the Materials Project"}, {"formula": "FeI2", "space_group": "C2/m", "share_of_atoms": 0.25, "formation_energy_eV_per_atom": -0.431, "structure_is_from": "the Materials Project"}], "energy_above_that_mixture_meV_per_atom": 24}, "measured": ["Measured at an unlisted temperature: a = 7.237 Å, b = 18.269 Å, c = 8.266 Å and β = 106.96° (Zeitschrift für Kristallographie 210, 690, 1995; COD 8103982). The relaxed volume is 1.0% smaller. In the measured cell, the relaxed fractional coordinates put every atom within 0.06 Å of its measured place.", "Measured: volume 43.56 Å³/atom (diffraction)."], "notes_on_the_results": {"notes": ["DFT reaches this structure both by itself and after a learned potential has taken the relaxation's first steps. No distortion of lower symmetry was looked for, except any that an order of spins or orbitals brings, so the crystal may be unstable against one.", "Another structure of this formula, one built by analogy with a form of CsFeCl₄, in space group Pnma, lies 27 meV per atom above the crystal.", "A non-collinear magnetic order, of which none was calculated, is likely to be lower.", "In its magnetic order, a distortion shifts atoms by up to 0.01 Å, which is averaged out in the structure that is given.", "Occupations of the d shells' natural orbitals, out of 1 for each spin, with U = 2.5 eV on Fe: Fe, majority 1.00 × 5 and minority 0.33, 0.32, 0.29, 0.11 × 2.", "Its band edges weren't searched for again with spin–orbit coupling, so its gap with that may be too wide."]}, "run_times": {"relaxation_and_ground_state": ["The learned potential PET-OMat, first guess at the structure, which DFT may not use (24 atoms): 11 s on 4 vCPUs (AMD EPYC).", "Our DFT code, r²SCAN+U+rVV10 single point, 19 runs (spin-polarised): from 14 s (24 atoms, 12 k-points, light settings) to 38 s (48 atoms, 6 k-points, light settings) on 16 vCPUs, summing to 6.8 min.", "Our DFT code, r²SCAN+U+rVV10 single point (24 atoms, 10 k-points, light settings): 37 s on 4 vCPUs (AMD EPYC).", "Our DFT code, r²SCAN+U+rVV10 relaxation, 6 runs (spin-polarised): from 25 s (24 atoms, 10 k-points, 2 steps) to 4.8 min (48 atoms, 24 k-points, 5 steps) on 16 vCPUs (AMD EPYC), summing to 9.5 min.", "Our DFT code, r²SCAN+U+rVV10 single point with band energies, 4 runs (48 atoms, spin-polarised): from 80 s (4 k-points, bands at 13 k-points) to 6.2 min (24 k-points, bands at 40 k-points) on 16 vCPUs (AMD EPYC), summing to 16 min.", "Our DFT code, r²SCAN+U+rVV10+SOC single point with band energies (48 atoms, 4 k-points, bands at 13 k-points): 5.3 min on 16 vCPUs (AMD EPYC).", "Together these used 10 vCPU-hours."]}}